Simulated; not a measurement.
{"formula": "CaReO4", "space_group": "Pbcn", "property": "refractive index and optical absorption", "method": {"name": "r²SCAN by independent particles, moved to HSE06's gap, without excitons, local fields, phonons or spin–orbit coupling", "program": "dft", "known_error": "We have no test on magnets, and in our tests on 54 other crystals with direct gaps over 1.2 eV, it missed the refractive index measured below the gap by 3% on average."}, "notes": ["Spin–orbit coupling, which is left out, may change the gap and this spectrum.", "The onsets share the error of HSE06's gap. In our one test on a magnet of a 4d or 5d metal HSE06's gap was about 2 eV wider than the measured one, and in 44 magnetic insulators of 3d metals it missed by 0.7 eV on average.", "Coordinates of k are in the reciprocal axes of the conventional cell.", "The remaining notes are on the crystal's structure and ground state.", "The magnetic orders were compared without spin–orbit coupling, which is strong on Re, and can change which is lowest.", "r²SCAN can choose the wrong magnetic order, or give one to a crystal that really has none."], "caution": "Some of these results are doubtful; see the notes after them.", "values": {"refractive_index_at_long_wavelengths": 2.36, "electronic_permittivity": 5.55, "refractive_index_at_589_nm": 1.66, "refractive_index_at_589_nm_by_polarisation": {"along a": 1.88, "along b": 1.6, "along c": 1.98}, "birefringence_at_long_wavelengths": 0.381, "birefringence_at_589_nm": 0.378, "abbe_number": null, "onset_of_direct_absorption_at_1_per_μm_eV": 1.63, "onset_above_band_gap_eV": 0.07, "onset_of_direct_absorption_at_10_per_μm_eV": 1.66, "direct_absorption_at_589_nm_per_μm": 41, "efficiency_of_an_ideal_solar_cell_0.5_μm_thick_by_direct_absorption_percent": 25.0}, "structure": {"cell": {"a": 5.233, "b": 12.43, "c": 4.997}, "sites": [["Ca", "4c", 0, 0.1548, 0.25], ["Re", "4c", 0, 0.4166, 0.25], ["O", "8d", 0.2093, 0.4586, 0.5278], ["O", "8d", 0.2025, 0.3171, 0.0937]], "relaxed_in": "r²SCAN", "starting_structure": "a calculated one from the Alexandria database"}, "ground_state": {"method": "r²SCAN", "program": "dft", "energy_above_hull_meV_per_atom": 0, "magnetic_order": "ferromagnetic", "kind_of_order_is_decided_in_this_method": false}, "notes_on_the_results": {"notes": ["Every transition is moved up by 1.19 eV, which makes the least direct gap 1.63 eV, as in HSE06. The band gap in HSE06 is 1.56 eV, and without phonons nothing is absorbed between the two.", "The transition across r²SCAN's least direct gap, at a point near k = (0.1, 0, 0.37), is weak: its Kane energy 2|p|²/m is 0.07 eV, as a mean over polarisations (0.06 along a, 0.00 along b and 0.16 along c). No transition at that point up to 3.0 eV higher has a mean Kane energy of 1 eV. But absorption is strong just above that gap, so the transition across the least direct gap doesn't describe the edge.", "Up to 9 eV, the mean ε₂, smoothed by 0.1 eV, has peaks of 7.7 at 2.0 eV, 0.69 at 2.8 eV and 5.9 at 6.3 eV.", "Light of 589 nm lies above the direct gap, so the index there is the real part of a complex one, which we haven't tested and which can change fast with the wavelength. The mean index doesn't rise from 656 nm to 486, where it is 2.83 and 1.68, so it has no Abbe number.", "Sunlight (AM1.5G) offers 26.9 mA/cm² above the band gap of 1.56 eV, of which a film 500 nm thick on a mirror, with no reflection at its front, absorbs 21.6 by direct transitions. With only the radiative loss of a perfect absorber with that gap, a film's efficiency would be 25.0%. That is as uncertain as the absorption near the edge.", "The shift exceeds the gap that it corrects, so the strength of the absorption near the edge is uncertain. Where that absorption is strong, the index is uncertain too, even at long wavelengths. In a magnet one shift for all transitions is crude, and those within an ion's own shell, which colour many such crystals, are missing. If p, d or f levels of Re form a band edge, spin–orbit coupling mixes them, which can brighten a weak or forbidden transition, though not one that parity forbids.", "HSE06 can hold up moments and open a false gap in a compound of a 4d or 5d metal that is really a metal, as many ruthenates and molybdates are.", "The remaining notes are on the crystal's structure and ground state.", "The magnetic order is undecided, since the lowest states are too close to rank with confidence.", "The gap depends on the order: in r²SCAN and on the same k-points, another state, with opposed spins and no net moment, has a gap that is 0.23 eV wider.", "Without a U, the gap in r²SCAN of a compound with moments on an open d shell can be several times too narrow."]}, "run_times": {"this_property": ["HSE06 single point with band energies (24 atoms, 30 k-points, bands at 9 k-points, spin-polarised): 2.0 min on 16 vCPUs (Intel Xeon).", "r²SCAN single point with independent-particle optics (24 atoms, 144 k-points, 72-point k-mesh for the optics, 211 bands, k·p interpolation between the k-points, spin-polarised): 67 s on 16 vCPUs (Intel Xeon).", "r²SCAN single point with independent-particle optics (24 atoms, 144 k-points, 1 k-point for the optics, 68 empty bands, spin-polarised): 55 s on 16 vCPUs (Intel Xeon).", "Together these used 65 vCPU-minutes."]}}